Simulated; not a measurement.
{"material": "amorphous Ge₃₃Ga₁₇Se₅₀", "family": "infrared chalcogenide glasses", "design": {"base": "Se", "second": "Ge", "second_percent": 33, "third": "Ga", "third_percent": 17, "fourth": null, "fourth_percent": 0}, "nominal_atomic_percent": {"Ga": 17.0, "Ge": 33.0, "Se": 50.0}, "method": "One cell of this glass, which learned potentials quenched from the melt and DFT then relaxed. One cell's values scatter about the glass's. The melts were cooled under a load, which was chosen to bring six trial glasses near their measured densities. So fast a quench leaves more disorder than a real glass has, and the composition may really crystallise or unmix. VASP then calculated the cells in r²SCAN+rVV10 at one k-point, without spin. A cell counts as relaxed if no force is over 0.15 eV/Å. A learned potential proposes how the ions follow a strain or a field, and directions in which it slides are pinned. That can leave one cell's modulus a fifth too high. The moduli are Voigt's averages, an upper bound. Neighbours are counted within 0.4 Å of the sum of their covalent radii but not across four-membered rings, and their means are over the atoms. The mean bond length averages each kind of bond's median. The formation energy is from the elements' crystals and molecules, whose runs had their own cutoff and k-meshes, with no correction. The electrons' responses are plain r²SCAN's. The spectrum is of independent electrons on a finer mesh, with the empty bands raised by HSE06's shift. Tauc's line is fitted where α is 100,000 to 400,000 per cm. The index is at 1550 nm, from that spectrum alone. The index leaves out the defects' absorption, below the Tauc gap or under 0.25 eV in r²SCAN. A nearly gapless cell's index can be a fifth from the others'.", "check_against_measurements": {"summary": "Against measurements on chalcogenide films and glasses, this method's mean error, and its root-mean-square error in a change, were: density 3% low and 4% (32 cases, and 1 with no value); Young's modulus 14% low and 20% (32 cases); index 7% high and 11% (18 cases); dielectric constant κ 4% high and 24% (8 cases, and 2 with no value); Tauc gap 22% low and 29% (27 cases). Over amorphous materials of all sorts, they were 1% high and 2% for 50 bond lengths, and 1% high and 13% for 53 coordination numbers. Between like materials the Tauc gap did no better than predicting no change. There were too few cases to judge dielectric constant κ. No formation energy or thermal conductivity was compared.", "properties": {"density": {"bar": "met", "least_change_taken_as_resolved": "10%"}, "Young's modulus": {"bar": "missed, with an error in a change of 20%, against a bar of 13% and 44% for predicting no change", "least_change_taken_as_resolved": "22%"}, "refractive index": {"bar": "missed, with an error in a change of 11%, against a bar of 3.5% and 22% for predicting no change", "least_change_taken_as_resolved": "13%"}, "mean bond length": {"bar": "missed, with an error in a change of 2.7% among films, against a bar of 2% and 22% for predicting no change", "least_change_taken_as_resolved": "4%"}, "mean coordination number": {"bar": "missed, with an error in a change of 13% (15% among films), against a bar of 10% and 69% for predicting no change", "least_change_taken_as_resolved": "17%"}}, "failed": {"Tauc gap, between like materials": "an error in a change of 29%, against a bar of 9% and 24% for predicting no change"}}, "atoms_in_the_cell": {"Ga": 18, "Ge": 34, "Se": 52}, "density_g_per_cm3": 4.848, "youngs_modulus_gpa": 38.408, "mean_coordination": 3.192, "mean_bond_length_angstrom": 2.487, "formation_energy_ev_per_atom": -0.293, "refractive_index": 3.368, "tauc_gap_ev": 1.025, "bulk_modulus_gpa": 27.717, "shear_modulus_gpa": 15.132, "hse06_gap_between_levels_at_gamma_ev": 0.978, "failures": ["It gave no response to a field. Its Born charges missed their sum rule by over 0.1 e an atom, as a stalled run's can, and it is left out."], "structure_from_the_learned_potential": {"cubic_cell_side_angstrom": 13.875, "positions_angstrom": {"Ga": [[8.024, 11.007, 1.847], [4.874, 11.547, 4.022], [11.596, 11.74, 13.866], [0.64, 9.571, 12.853], [8.098, 2.641, 0.557], [7.88, 10.221, 5.424], [3.059, 10.957, 9.819], [5.496, 10.703, 12.51], [10.407, 8.148, 6.345], [9.394, 1.33, 8.899], [0.499, 1.586, 2.526], [7.818, 4.478, 10.14], [11.152, 11.083, 3.765], [5.757, 13.64, 0.938], [11.382, 3.699, 10.753], [6.499, 2.788, 6.924], [10.753, 11.941, 7.462], [13.614, 13.783, 5.265]], "Ge": [[3.787, 0.331, 11.229], [2.487, 6.205, 3.373], [4.411, 5.38, 10.559], [1.992, 8.877, 2.75], [9.852, 4.436, 7.076], [0.721, 4.854, 10.003], [5.489, 4.462, 12.588], [10.74, 7.104, 2.229], [2.122, 5.596, 6.809], [12.955, 4.52, 3.063], [12.174, 13.784, 11.082], [0.976, 11.325, 2.287], [2.139, 0.486, 5.505], [8.043, 8.045, 13.539], [10.398, 4.501, 2.916], [8.728, 2.927, 4.138], [6.09, 13.406, 7.478], [3.094, 7.407, 11.271], [0.42, 13.062, 9.284], [2.403, 4.365, 1.066], [1.002, 6.298, 0.254], [0.621, 8.773, 8.713], [2.837, 3.564, 10.001], [1.074, 4.526, 4.669], [2.638, 13.235, 13.245], [0.821, 13.522, 1.054], [2.299, 1.106, 9.337], [6.72, 8.444, 9.903], [9.44, 10.209, 9.994], [4.712, 8.036, 5.288], [4.647, 2.127, 12.796], [6.516, 5.797, 2.321], [13.686, 6.136, 11.95], [3.76, 0.797, 7.369]], "Se": [[5.283, 8.338, 12.051], [4.768, 5.79, 0.531], [8.118, 8.345, 6.859], [7.35, 0.661, 13.274], [10.161, 12.244, 1.874], [2.279, 2.473, 4.001], [10.167, 1.662, 11.214], [2.046, 11.841, 7.865], [9.585, 12.045, 5.338], [11.427, 8.707, 4.151], [7.878, 4.599, 12.595], [5.132, 12.091, 10.527], [9.939, 5.272, 9.325], [6.742, 12.785, 2.937], [7.165, 2.307, 9.288], [2.34, 3.163, 12.513], [2.964, 12.93, 3.711], [6.228, 5.996, 9.091], [1.497, 11.495, 11.69], [4.186, 3.19, 7.107], [13.476, 11.478, 4.377], [4.014, 1.361, 1.097], [2.168, 7.769, 5.535], [4.224, 11.686, 0.422], [2.32, 8.379, 0.241], [12.389, 1.316, 3.831], [13.232, 2.998, 9.515], [7.788, 10.682, 13.316], [11.579, 5.24, 12.521], [3.178, 8.631, 9.111], [10.377, 2.963, 1.011], [8.978, 12.854, 8.8], [6.985, 0.861, 5.663], [12.628, 0.059, 13.647], [13.331, 8.392, 11.102], [5.723, 11.16, 6.235], [10.593, 2.231, 7.023], [13.302, 6.821, 2.126], [8.851, 7.913, 11.136], [7.74, 4.635, 5.901], [7.855, 9.153, 3.271], [6.76, 3.255, 2.511], [11.387, 9.674, 8.138], [4.447, 9.322, 3.048], [4.786, 5.713, 4.206], [10.398, 8.4, 0.299], [0.114, 6.348, 8.179], [11.308, 5.909, 5.973], [13.092, 10.092, 0.847], [13.74, 3.39, 1.077], [12.559, 13.579, 7.445], [11.163, 11.479, 11.523]]}}, "structure_relaxed_by_dft": {"cubic_cell_side_angstrom": 13.894, "positions_angstrom": {"Ga": [[7.998, 11.025, 1.892], [4.832, 11.542, 4.012], [11.611, 11.823, 13.826], [0.688, 9.668, 12.772], [8.133, 2.579, 0.591], [7.88, 10.262, 5.459], [3.409, 10.854, 9.81], [5.545, 10.617, 12.495], [10.422, 8.191, 6.367], [9.404, 1.278, 8.92], [0.475, 1.546, 2.562], [7.823, 4.443, 10.23], [11.161, 11.101, 3.75], [5.824, 13.669, 0.896], [11.483, 3.691, 10.618], [6.376, 2.891, 7.104], [10.807, 11.976, 7.442], [13.556, 13.761, 5.3]], "Ge": [[4.146, 0.311, 11.258], [2.431, 5.992, 3.175], [4.398, 5.258, 10.661], [1.927, 8.705, 3.01], [9.804, 4.462, 7.118], [0.844, 4.905, 9.809], [5.493, 4.442, 12.717], [10.694, 7.084, 2.224], [2.058, 5.906, 6.725], [12.888, 4.538, 3.12], [12.329, 13.817, 11.091], [0.991, 11.285, 2.277], [2.049, 0.458, 5.548], [8.07, 8.042, 13.569], [10.3, 4.444, 2.985], [8.569, 2.786, 4.324], [6.055, 13.484, 7.449], [3.069, 7.318, 11.33], [0.582, 12.971, 9.405], [2.219, 4.513, 1.032], [0.919, 6.429, 0.14], [0.689, 8.929, 8.715], [3.033, 3.518, 9.51], [0.977, 4.599, 4.729], [2.746, 13.461, 13.247], [0.88, 13.518, 1.057], [2.376, 1.052, 9.618], [6.563, 8.475, 9.927], [9.487, 10.254, 9.916], [4.706, 8.046, 5.253], [4.386, 2.277, 12.794], [6.481, 5.721, 2.411], [13.761, 6.161, 11.789], [3.617, 0.586, 7.482]], "Se": [[5.276, 8.217, 12.15], [4.751, 5.806, 0.616], [8.162, 8.469, 7.0], [7.55, 0.558, 13.358], [10.165, 12.247, 1.851], [2.203, 2.503, 4.112], [10.261, 1.682, 11.174], [2.353, 11.908, 7.92], [9.6, 12.082, 5.331], [11.386, 8.713, 4.137], [7.889, 4.583, 12.681], [5.669, 11.501, 10.284], [9.922, 5.292, 9.358], [6.715, 12.802, 2.968], [7.154, 2.258, 9.358], [2.264, 3.445, 12.673], [2.943, 12.971, 3.727], [6.217, 5.904, 9.193], [1.798, 11.482, 11.628], [3.992, 3.231, 7.207], [13.471, 11.48, 4.392], [4.036, 1.363, 1.104], [2.179, 8.18, 5.69], [4.308, 11.762, 0.336], [2.249, 8.434, 0.244], [12.355, 1.297, 3.854], [13.316, 3.078, 9.298], [7.812, 10.661, 13.406], [11.731, 5.156, 12.454], [3.214, 8.524, 9.157], [10.401, 3.029, 1.021], [8.964, 12.828, 8.762], [6.614, 1.117, 5.552], [12.681, 0.119, 13.671], [13.362, 8.454, 11.057], [5.702, 11.19, 6.235], [10.52, 2.234, 7.001], [13.229, 6.802, 2.066], [8.789, 8.034, 11.133], [7.658, 4.66, 5.964], [7.827, 9.158, 3.322], [6.731, 3.151, 2.525], [11.478, 9.703, 8.104], [4.401, 9.318, 3.026], [4.644, 5.646, 4.231], [10.453, 8.326, 0.248], [0.06, 6.556, 8.139], [11.263, 5.919, 6.005], [13.118, 10.17, 0.74], [13.741, 3.408, 1.157], [12.596, 13.599, 7.535], [11.295, 11.509, 11.457]]}}, "run_times": ["melt and quench on a learned NEP in LAMMPS, and an anneal on PET-MAD-S 1.6, 6 runs (96 to 104 atoms): 741 to 1,239 s each on 4 vCPUs (AMD EPYC, Intel Xeon).", "r²SCAN+rVV10 relaxation in VASP, 6 runs (96 to 104 atoms): 393 to 1,763 s each on 16 vCPUs (AMD EPYC, Intel Xeon).", "r²SCAN response to a field in VASP, 4 runs (96 to 104 atoms): 1,826 to 6,148 s each on 16 vCPUs (AMD EPYC).", "r²SCAN+rVV10 force constants in VASP, 3 runs (96 to 104 atoms): 372 to 769 s each on 16 vCPUs (AMD EPYC, Intel Xeon).", "r²SCAN+rVV10 elastic constants in VASP, 6 runs (96 to 104 atoms): 602 to 1,811 s each on 16 vCPUs (AMD EPYC, Intel Xeon).", "HSE06 levels in VASP, 4 runs (96 to 104 atoms): 152 to 265 s each on 16 vCPUs (AMD EPYC, Intel Xeon).", "r²SCAN optical spectrum in VASP, 4 runs (96 to 104 atoms): 328 to 781 s each on 16 vCPUs (AMD EPYC, Intel Xeon)."]}